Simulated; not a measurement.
{"formula": "Sc2AlVO6", "space_group": "R3", "property": "band gap", "method": {"name": "HSE06, without phonons or spin–orbit coupling", "program": "dft", "known_error": "In our tests on seven magnetic oxides of Ti or V, HSE06's gap was 0.9 to 2.2 eV wider than the measured one."}, "notes": ["Whether the gap is direct is judged in the zone of the magnetic cell, which is twice as large as the crystal's primitive cell and folds its bands.", "Excitations within a partly filled d shell can absorb light far below this gap.", "The remaining notes are on the crystal's structure and ground state.", "r²SCAN+U can choose the wrong magnetic order, or give one to a crystal that really has none."], "values": {"band_gap_eV": 3.08, "gap_type": "indirect", "least_direct_gap_eV": 3.13, "sizes_of_the_largest_moments_within_atomic_spheres_μB": {"V": 1.52}}, "structure": {"cell": {"a": 5.133, "c": 13.593}, "sites": [["Sc", "3a", 0, 0, 0], ["Sc", "3a", 0, 0, 0.499], ["Al", "3a", 0, 0, 0.2116], ["V", "3a", 0, 0, 0.7123], ["O", "9b", 0.048, 0.3415, 0.2792], ["O", "9b", 0.0566, 0.695, 0.7834]], "relaxed_in": "r²SCAN+U (U = 1 eV on V)", "starting_structure": "a calculated one from the Alexandria database"}, "ground_state": {"method": "r²SCAN+U", "program": "dft", "energy_above_hull_meV_per_atom": 51, "band_gap_eV": 1.53, "magnetic_order": "antiferromagnetic"}, "run_times": {"this_property": ["HSE06 single point with band energies (20 atoms, 32 k-points, bands at 1 k-point, spin-polarised): 96 s on 16 vCPUs (AMD EPYC)."]}}